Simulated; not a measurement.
{"formula": "DyCuGe", "space_group": "P6_3mc", "property": "relaxed structure and ground state", "method": {"name": "r²SCAN+D3", "program": "our DFT code", "in_general": "The crystal is relaxed with density functional theory in our DFT code, a plane-wave PAW code, using r²SCAN+D3, with spin. That is r²SCAN, a meta-GGA functional, with the D3(BJ) correction for dispersion forces. DFT starts from a learned potential's guess (PET-MAD or PET-OMat) where that lies near the starting structure, and from the starting structure too where the guess goes far. A few collinear magnetic orders are tried wherever a moment survives, and the relaxation keeps the starting symmetry unless such an order lowers it. All this is at 0 K, for perfectly ordered crystals, without zero-point energy, spin–orbit coupling or a Hubbard U. D3 adds an attraction between pairs of atoms, whose strength goes by their elements and their numbers of neighbours. It is used with Becke–Johnson damping and without its three-body term. D4 has one, but its pair terms differ too, since they depend on charges and have other fitted numbers. In the binding between layers, chains or molecules, that difference outweighed the triples in about half of 38 crystals that we compared. For some elements the pairs' strength can change abruptly with the number of neighbours, which put steps of up to 75 meV per atom in the energies of their measured crystals as we scaled the cells. Such steps turned up with Cr, Mn, Fe, Co, Ni, Ge, Mo, Tc, Ru, Pd, In, Sn, W, Re, Tl and Pb, though seldom with some of them.", "caveats": ["Holding 4f in the core leaves false steps in formation energy. Beyond La's own error against measurement, our sesquioxides in plain r²SCAN are bound too weakly by 0.4 eV for each Pr, 0.25 for Nd and 0.1 for Sm, and too strongly by up to 0.1 for Tb to Er and 0.2 for Tm.", "The steps are smaller in alloys. The energy above competing phases mostly cancels these steps. A frozen 4f shell overstates the lanthanides' contraction. In our r²SCAN tests against measured cells, insulators' volumes were typically 2% too large with Pr or Nd and 1 to 2% too small with Dy to Tm, against 0.5% too large with Y, La or Lu.", "Our PAW files hold the 4f electrons of Dy in the core, as those of a trivalent ion, so its 4f moments and levels are left out unless a method treats that shell by name."]}, "notes": ["Dy is calculated as trivalent, with its 4f electrons held in the core, so their moment and levels are left out. Its PAW file is pslibrary's, regenerated by Quantum ESPRESSO 7.5's atomic code with an added f projector that was set by agreement with VASP.", "Holding 4f in the core leaves false steps in formation energy. Beyond La's own error against measurement, our sesquioxides in plain r²SCAN are bound too weakly by 0.4 eV for each Pr, 0.25 for Nd and 0.1 for Sm, and too strongly by up to 0.1 for Tb to Er and 0.2 for Tm. Gd's and Lu's, with 4f in the valence, are 0.15 and 0.2 too weak on that scale. The steps are smaller in alloys. The energy above competing phases mostly cancels these steps. A frozen 4f shell overstates the lanthanides' contraction. In our r²SCAN tests against measured cells, insulators' volumes were typically 2% too large with Pr or Nd and 1 to 2% too small with Dy to Tm, against 0.5% too large with Y, La or Lu.", "The dispersion term of r²SCAN+D3 can change abruptly with an atom's number of neighbours. As we scaled measured crystals' cells, this put steps of up to 5 meV per atom in the energies of some with Ge. We didn't check this crystal or its elements' references for such a step. One could make its cell and energy wrong."], "values": {"volume_Å3_per_atom": 18.3, "density_g_per_cm3": 9.03, "formation_energy_eV_per_atom": -0.782, "band_gap_eV": 0.0, "magnetic_order_without_4f_moments": "none"}, "structure": {"cell": {"a": 4.201, "c": 7.185}, "sites": [["Dy", "2a", 0, 0, 0], ["Cu", "2b", "1/3", "2/3", 0.2184], ["Ge", "2b", "1/3", "2/3", 0.7737]], "relaxed_in": "r²SCAN+D3", "starting_structure": "a calculated one from the Materials Project", "before_relaxation": {"space_group": "P6_3mc", "cell": {"a": 4.232, "c": 7.203}, "sites": [["Dy", "2a", 0, 0, 0], ["Cu", "2b", "1/3", "2/3", 0.2139], ["Ge", "2b", "1/3", "2/3", 0.7758]]}}, "notes_on_the_results": {"notes": ["Relaxed DyCuGe: space group P6_3mc, 6 atoms in the primitive cell, 18.30 Å³ per atom, 9.03 g/cm³", "Neighbours: Dy has 6 Cu (3 at 2.89 and 3 at 3.16 Å), 6 Ge (3 at 2.92 and 3 at 3.12 Å) and 2 Dy at 3.59 Å. Cu has 3 Ge at 2.46 Å and 6 Dy (3 at 2.89 and 3 at 3.16 Å). Ge has 3 Cu at 2.46 Å and 6 Dy (3 at 2.92 and 3 at 3.12 Å).", "Formation energy: −0.782 eV per atom, from hcp Dy (space group P6_3/mmc, with weak ferromagnetic 5d moments in r²SCAN+D3), fcc Cu (space group Fm-3m) and Ge (space group Fd-3m).", "Magnetism: no moments. No lower state came from starting with parallel spins. Dy's 4f moment is left out, since its 4f electrons are held in the core.", "Band gap (r²SCAN+D3): none, so it is a metal. Its electrons could fill whole bands, but these overlap the next by at least 1.01 eV. The density of states at the Fermi level, averaged over about 0.1 eV, is 0.13 per eV per atom."]}, "run_times": {"this_calculation": ["The learned potential PET-OMat, first guess at the structure, which DFT may not use (6 atoms): 9 s on 4 vCPUs (Intel Xeon).", "Our DFT code, r²SCAN+D3 single point, 5 runs (6 atoms): from 12 s (405 k-points, light settings) to 22 s (108 k-points, spin-polarised) on 4 vCPUs (Intel Xeon), summing to 85 s.", "Our DFT code, r²SCAN+D3 relaxation (6 atoms, 405 k-points, 6 steps): 20 s on 4 vCPUs (Intel Xeon).", "Our DFT code, r²SCAN+D3 single point with band energies (6 atoms, 600 k-points, bands at 168 k-points): 35 s on 4 vCPUs (Intel Xeon).", "s-dftd3, D3 dispersion energies at several volumes (6 atoms): 1 s on 4 vCPUs (AMD EPYC).", "Together these used 10 vCPU-minutes."]}}